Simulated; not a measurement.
{"formula": "TiV4Mo5", "space_group": "P4/mmm", "property": "relaxed structure and formation energy", "method": {"name": "r²SCAN", "program": "dft", "known_error": "On alloys and other crystals with few anions or none in our tests, it missed measured formation enthalpies by 0.05 eV per atom and volumes by 1.5% on average. Its competing phases and elements may have used any of our builds. Put on one zero, their energies agreed within 0.13 meV per atom in nine of ten, but about one magnetic run in fifty ended in another state."}, "notes": ["A learned potential took the relaxation's first steps, and DFT finished it. No distortion of lower symmetry was looked for, except any that an order of spins or orbitals brings, so the crystal may be unstable against one.", "The hull is built from a list of measured and predicted phases of these elements, in the same method. Most of those were relaxed by a learned potential and then loosely by DFT, which in a few left the potential's cell as it was.", "In our tests the cohesive energies of 22 transition metals missed by 0.4 eV per atom on average, and a compound carries its elements' errors in proportion.", "The states at the Fermi level are averaged over about 0.1 eV.", "A label such as V1 counts that element's sites, in the structure's order.", "The formation energy is relative to ω-Ti (lower in r²SCAN than its usual form), bcc V and bcc Mo.", "Our list of phases has no other structure of this formula, so none was compared."], "values": {"formation_energy_eV_per_atom": -0.102, "energy_above_hull_meV_per_atom": 28, "cohesive_energy_eV_per_atom": 5.25, "band_gap_eV": 0.0, "states_at_fermi_level_per_eV_per_atom": 0.91, "unenhanced_sommerfeld_coefficient_mJ_per_K2_per_mol_of_atoms": 2.13, "density_g_per_cm3": 8.35, "volume_Å3_per_atom": 14.55, "magnetic_order": "none", "dimensions_of_bonding": 3, "is_polar": false, "nearest_neighbours_Å": {"V–Mo": 2.63, "Ti–Mo": 2.73}, "neighbours": {"Ti": "8 Mo at 2.73 Å, 4 Ti at 3.07 Å and 2 V at 3.14 Å", "V1": "8 Mo (4 at 2.63 and 4 at 2.66 Å), 5 V at 3.07 Å and 1 Ti at 3.14 Å", "V2": "8 Mo at 2.65 Å and 6 V (1 at 3.05 and 5 at 3.07 Å)", "Mo1": "8 V at 2.65 Å and 6 Mo (2 at 3.05 and 4 at 3.07 Å)", "Mo2": "4 V at 2.63 Å, 4 Ti at 2.73 Å and 6 Mo (1 at 3.03, 4 at 3.07 and 1 at 3.31 Å)", "Mo3": "8 V (4 at 2.65 and 4 at 2.66 Å) and 6 Mo (1 at 3.03, 1 at 3.05 and 4 at 3.07 Å)"}, "lowest_mixture_of_other_formulas": [{"formula": "V3Mo2", "space_group": "R-3m", "share_of_atoms": 0.5, "formation_energy_eV_per_atom": -0.121, "structure_is_by_analogy": true}, {"formula": "TiMo2", "space_group": "I4/mmm", "share_of_atoms": 0.3, "formation_energy_eV_per_atom": -0.147, "structure_is_from": "OQMD"}, {"formula": "VMo", "space_group": "Pm-3m", "share_of_atoms": 0.2, "formation_energy_eV_per_atom": -0.13, "structure_is_from": "OQMD"}], "energy_above_that_mixture_meV_per_atom": 28}, "structure": {"cell": {"a": 3.067, "c": 15.466}, "sites": [["Ti", "1a", 0, 0, 0], ["V", "2g", 0, 0, 0.2033], ["V", "2g", 0, 0, 0.4015], ["Mo", "1d", 0.5, 0.5, 0.5], ["Mo", "2h", 0.5, 0.5, 0.1069], ["Mo", "2h", 0.5, 0.5, 0.303]], "relaxed_in": "r²SCAN", "before_relaxation": {"source": "a calculated one from the Alexandria database", "space_group": "P4/mmm", "cell": {"a": 3.084, "c": 15.538}, "sites": [["Ti", "1a", 0, 0, 0], ["V", "2g", 0, 0, 0.2032], ["V", "2g", 0, 0, 0.4014], ["Mo", "1d", 0.5, 0.5, 0.5], ["Mo", "2h", 0.5, 0.5, 0.1064], ["Mo", "2h", 0.5, 0.5, 0.3027]]}}, "notes_on_the_results": {"notes": ["The relaxed crystal is itself among the listed phases, one from Alexandria.", "No lower state came from starting with parallel or opposed spins."]}, "run_times": {"relaxation_and_ground_state": ["The learned potential PET-OMat, first guess at the structure, which DFT may not use (10 atoms): 10 s on 4 vCPUs (AMD EPYC).", "r²SCAN single point, 14 runs (10 atoms): from 7 s (256 k-points, light settings) to 28 s (256 k-points, spin-polarised, light settings) on 4 vCPUs (AMD EPYC), summing to 3.6 min.", "r²SCAN relaxation, 2 runs (10 atoms): 10 s (288 k-points, 6 steps) and 10 s (576 k-points, 4 steps) on 16 vCPUs (AMD EPYC).", "r²SCAN single point with band energies (10 atoms, 324 k-points, bands at 162 k-points): 9 s on 16 vCPUs (AMD EPYC).", "Together these used 23 vCPU-minutes."]}}